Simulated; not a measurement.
{"formula": "Cr2Ni9Al", "space_group": "P4/mmm", "property": "orbital make-up of the electronic states", "method": {"name": "r²SCAN, with Löwdin's projections of the states", "program": "our DFT code", "known_error": "In our tests on 61 crystals, our DFT code and VASP agreed within 0.05 eV on a centre and 1 point on a share nine times in ten, but another choice of orbitals often changes a share by 10 to 60% of itself, and typically moves a centre by 0.1 eV, or by 0.3 for an early metal's d and 0.7 for a metal's p."}, "notes": ["Our DFT code projects the states on free atoms' orbitals, made orthogonal by Löwdin's method, and our own script averages over energy, so counts and shares are approximate.", "A shell's centre is the mean energy of the middle 80% of its filled states, over all its element's atoms, and its marks are the means around their 10% and 90% points. Its count includes its share of the bonds, so a formally empty shell has one too.", "Energies are from the Fermi level, and states are counted down to −12 eV, or −17 for Cr 3d and Al 3p. A shell may have gaps between its marks, so its centre is a mean and needn't be a level. Weight in a distant band can pull a mark far out, and the centre too.", "Densities of states are of both spins, and are converged to about 5%, except beside narrow peaks and in dips. Those at the Fermi level are averaged over about 0.1 eV, so beside a steep edge they take in its tail.", "The rest of the states lies in shells that aren't named, such as most elements' outer s, or in no orbital, as between the atoms. Most metals' empty p shells aren't projected on, so their neighbours' counts and shares take in part of that weight.", "The remaining notes are on the crystal's structure and ground state.", "r²SCAN puts the magnetic metals Cr, Fe and Co too low in energy beside many of their compounds, so one that has been made can seem unstable, most of all where that element is among its competing phases.", "r²SCAN can give a metal moments that are too large, or that the real one lacks, and can choose the wrong order."], "values": {"filled_shells": {"Cr 3d": {"electrons_per_atom": 5.1, "centre_eV": -2.45, "lower_mark_eV": -4.6, "upper_mark_eV": -0.4}, "Ni 3d": {"electrons_per_atom": 8.8, "centre_eV": -2.13, "lower_mark_eV": -3.9, "upper_mark_eV": -0.6}, "Al 3p": {"electrons_per_atom": 2.5, "centre_eV": -4.38, "lower_mark_eV": -7.3, "upper_mark_eV": -1.7}}, "states_at_the_fermi_level_per_eV_per_atom": 0.98, "mean_states_per_eV_per_atom_in_ranges_from_the_fermi_level": {"−1.5 to 0 eV": 1.75, "−0.3 to 0 eV": 1.16, "0 to 0.3 eV": 0.82, "0 to 1.5 eV": 0.64}, "shares_at_the_fermi_level_percent": {"Ni 3d": 73, "Cr 3d": 21, "Al 3p": 1, "the rest": 5}, "states_at_the_fermi_level_per_eV_per_atom_of_its_element": {"Cr 3d": 1.26, "Ni 3d": 0.95, "Al 3p": 0.11}}, "structure": {"cell": {"a": 3.52, "c": 10.617}, "sites": [["Cr", "2g", 0, 0, 0.3329], ["Ni", "1c", 0.5, 0.5, 0], ["Ni", "2e", 0, 0.5, 0.5], ["Ni", "2h", 0.5, 0.5, 0.332], ["Ni", "4i", 0, 0.5, 0.1665], ["Al", "1a", 0, 0, 0]], "relaxed_in": "r²SCAN", "starting_structure": "a calculated one from the Alexandria database"}, "ground_state": {"method": "r²SCAN", "program": "our DFT code", "energy_above_hull_meV_per_atom": 16, "magnetic_order": "ferrimagnetic"}, "notes_on_the_results": {"notes": ["Within 1.5 eV of the Fermi level the density of states, per eV and atom and averaged over about 0.1 eV, is highest (2.55) at −1.45 eV. Within 1.5 eV of the Fermi level it is lowest (0.44) at +0.75 eV."]}, "run_times": {"this_property": ["Our DFT code, r²SCAN single point with density of states (12 atoms, 400 k-points, 2,527-point k-mesh for the density of states, spin-polarised): 65 s on 16 vCPUs (AMD EPYC)."]}}